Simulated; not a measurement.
{"formula": "LiNiSi4O10", "space_group": "P2/c", "property": "Bader charges", "method": {"name": "r²SCAN+U (U = 2.4 eV on Ni), with Bader's analysis of the density", "program": "our DFT code", "known_error": "In our tests on over 100 crystals, our DFT code's and VASP's mean charges of an element differed by 0.01 e in the median, and by about 0.3 e at most, in perchlorates, where our DFT code's match a calculation with all the electrons."}, "notes": ["Sites are numbered by element in the order of the structure's list, and are given only where an element's atoms differ by 0.05 e or more.", "A Bader charge is not an oxidation state: in a salt it's usually smaller, and in an alloy it also counts how the atoms share the space.", "Our own script averages the atoms' charges, and gives any maximum of the density on a bond between two like atoms of a non-metal or metalloid to those atoms.", "The remaining notes are on the crystal's structure and ground state.", "In our tests on oxides, the gap in r²SCAN with a U missed measured ones by 0.5 eV on average, and was about as often too wide as too narrow.", "r²SCAN+U can choose the wrong magnetic order, or give one to a crystal that really has none."], "caution": "The crystal's structure or ground state is in some doubt; see the notes after the results.", "structure": {"cell": {"a": 7.707, "b": 5.189, "c": 11.86, "beta": 112.17}, "sites": [["Li", "2e", 0, 0.2609, 0.25], ["Ni", "2e", 0, 0.761, 0.25], ["Si", "4g", 0.2924, 0.0551, 0.6464], ["Si", "4g", 0.2928, 0.4502, 0.9977], ["O", "2b", 0.5, 0.5, 0], ["O", "2f", 0.5, 0.9491, 0.25], ["O", "4g", 0.1368, 0.0005, 0.7043], ["O", "4g", 0.1405, 0.4776, 0.8605], ["O", "4g", 0.2498, 0.3371, 0.5835], ["O", "4g", 0.2788, 0.1629, 0.0462]], "relaxed_in": "r²SCAN+U (U = 2.4 eV on Ni)", "starting_structure": "a calculated one from the Alexandria database"}, "values": {"mean_charges_e": {"Li": 0.9, "Ni": 1.62, "Si": 3.36, "O": -1.6}, "charges_of_unlike_sites_e": {"O1": -1.69, "O2": -1.69, "O3": -1.46, "O4": -1.46, "O5": -1.69, "O6": -1.69}, "mean_basin_volumes_Å3": {"Li": 3.0, "Ni": 9.6, "Si": 2.7, "O": 18.8}}, "ground_state": {"method": "r²SCAN+U", "program": "our DFT code", "energy_above_hull_meV_per_atom": 71, "magnetic_order": "antiferromagnetic", "kind_of_order_is_decided_in_this_method": false}, "notes_on_the_results": {"notes": ["The basins leave out 4% of the cell, where the density is under 0.001 electrons per bohr³.", "The remaining notes are on the crystal's structure and ground state.", "The magnetic order is undecided, since the lowest states are too close to rank with confidence."]}, "run_times": {"this_property": ["Our DFT code, r²SCAN+U single point with Bader charges (32 atoms, 96 k-points, spin-polarised): 1.8 min on 16 vCPUs (Intel Xeon)."]}}